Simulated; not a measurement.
{"material": "amorphous Ti₀.₉Sc₀.₁O₁.₉₅ on monolayer MoTe₂", "family": "amorphous insulators on monolayer channels", "design": {"channel": "MoTe2", "host": "Ti", "guest": "Sc", "share": 0.1, "nitrogen": 0}, "what": "one cell of amorphous Ti₀.₉Sc₀.₁O₁.₉₅", "formula": "Sc4Ti32O70", "method": "Quenched from the melt with the learned potential PET-MAD, which also gave the vibrations, and relaxed with its cell in r²SCAN (our DFT code). The gap with vibrations is from one snapshot, so its difference from the gap at rest is noisy. A gap is at Γ. It passes over one filled level for every 20 anions, and up to as many empty ones that are spread over fewer than ten atoms. The number of empty levels that are passed over is 1 in r²SCAN, 1 in HSE06, and in dielectric-dependent PBE0 1 at rest and 4 in the snapshot. So those four gaps may not all end on the same level. With 1 empty level passed over in each, and the same filled ones, the gaps would be 3.37, 4.57, 5.10 and 4.59 eV. Our DFT code is version 0.2.0, and VASP is version 6.6.1, in our patched build r10. PET-MAD gives forces in two ways, as the gradient of its energy and by a quicker direct prediction, which needn't agree with it. This cell was quenched with the gradient, and the glasses in the method's own check against measurements with the direct forces. The optical permittivity is from r²SCAN in VASP.", "check_against_measurements": {"summary": "This method failed its check, against 20 barriers for holes by photoemission on MoS₂ and WS₂ of one or more layers. A change of insulator was 1.31 eV off (root mean square), where 0.5 was allowed and predicting no change gives 1.28. The values were 1.0 eV off, and the worst, one each of TiO₂ and ZnO, 2.5 eV. Three changes of channel on silica were 0.95 eV off, against 0.57. Six conduction edges by internal photoemission were from 0.4 eV too low to 1.4 eV too high. These figures are from before hydrogen was tethered to the anions in the melt. The channel's gap, which the barrier for electrons subtracts, is unchecked, as are the density, the permittivity and the bonds.", "properties": {}}, "caveats": ["By our own rule, a cell is partly crystallised if its cations' strongest Bragg peak is over half a perfect crystal's. Glassy ones have 0.15 to 0.4 of it, and some lie between.", "The hybrid's gaps of these glasses can miss those of real films by about 2 eV either way. Silica's is 9.9 eV against a measured 8.9 (Afanas'ev and Stesmans, 2000)."], "quench_ps": 14.1, "partly_crystallised": false, "density_g_cm3": 3.372, "optical_permittivity_zz": 4.439, "gap_ev": {"r2scan": 3.372, "hse06": 4.574, "dielectric_dependent_pbe0": 5.103, "dielectric_dependent_pbe0_with_vibrations": 4.923}, "cations": {"Sc": {"anions_around": 6.0, "median_bond_angstrom": 2.087}, "Ti": {"anions_around": 5.438, "median_bond_angstrom": 1.93}}, "largest_force_left_ev_angstrom": 0.512, "structure_from_learned_potential": {"lattice_angstrom": [[11.279, 0.0, 0.0], [0.0, 11.279, 0.0], [0.0, 0.0, 11.279]], "sites_fractional": [["Ti", 0.1488, 0.5728, 0.5774], ["Ti", 0.5994, 0.2558, 0.6269], ["Sc", 0.9119, 0.1412, 0.0067], ["O", 0.7143, 0.3231, 0.5236], ["O", 0.5012, 0.3991, 0.5116], ["Ti", 0.1472, 0.9764, 0.4321], ["O", 0.9104, 0.2611, 0.8836], ["Ti", 0.1437, 0.792, 0.1931], ["O", 0.1107, 0.4025, 0.9079], ["O", 0.8107, 0.2371, 0.134], ["O", 0.8991, 0.0289, 0.71], ["O", 0.8327, 0.6966, 0.6602], ["O", 0.4503, 0.7246, 0.0295], ["Ti", 0.7157, 0.6065, 0.274], ["O", 0.1082, 0.2204, 0.7192], ["O", 0.212, 0.4372, 0.6853], ["O", 0.4856, 0.8342, 0.6224], ["O", 0.4286, 0.5524, 0.7177], ["O", 0.9289, 0.8492, 0.5376], ["Ti", 0.3704, 0.4429, 0.6152], ["O", 0.9264, 0.8078, 0.8183], ["Ti", 0.9197, 0.6605, 0.097], ["O", 0.0278, 0.557, 0.7169], ["O", 0.1125, 0.6296, 0.1813], ["O", 0.6973, 0.902, 0.6017], ["Ti", 0.9133, 0.6309, 0.7997], ["Ti", 0.4986, 0.696, 0.7317], ["Ti", 0.076, 0.3776, 0.7508], ["O", 0.8053, 0.5135, 0.8404], ["Sc", 0.0386, 0.5144, 0.3195], ["Ti", 0.395, 0.8825, 0.3294], ["O", 0.4384, 0.0223, 0.2575], ["O", 0.4318, 0.4906, 0.2409], ["O", 0.2867, 0.2036, 0.1506], ["O", 0.6331, 0.8953, 0.0486], ["O", 0.5991, 0.642, 0.5918], ["Ti", 0.6189, 0.7423, 0.0336], ["O", 0.0609, 0.2203, 0.0747], ["O", 0.2503, 0.6353, 0.9818], ["Ti", 0.8873, 0.6916, 0.5031], ["Ti", 0.5358, 0.9871, 0.6824], ["O", 0.2954, 0.9177, 0.4543], ["O", 0.9026, 0.3843, 0.3319], ["O", 0.6069, 0.6675, 0.8547], ["Ti", 0.8592, 0.3858, 0.1782], ["Ti", 0.1339, 0.5367, 0.0196], ["O", 0.3729, 0.7718, 0.7998], ["Ti", 0.9106, 0.3541, 0.5057], ["O", 0.36, 0.0192, 0.6912], ["O", 0.5127, 0.1525, 0.0507], ["Ti", 0.364, 0.1614, 0.7746], ["O", 0.6144, 0.6898, 0.1899], ["O", 0.5746, 0.2789, 0.2205], ["O", 0.8235, 0.5206, 0.5173], ["O", 0.685, 0.3493, 0.9391], ["Ti", 0.1929, 0.2789, 0.0173], ["Ti", 0.659, 0.2404, 0.057], ["O", 0.0365, 0.6386, 0.4568], ["O", 0.5272, 0.8182, 0.3878], ["O", 0.4121, 0.9495, 0.9635], ["O", 0.0094, 0.6382, 0.9466], ["O", 0.9954, 0.0004, 0.9515], ["O", 0.1173, 0.9931, 0.5943], ["Ti", 0.8015, 0.3307, 0.7987], ["O", 0.7287, 0.4729, 0.1705], ["Ti", 0.2276, 0.2512, 0.3006], ["Ti", 0.014, 0.1151, 0.6383], ["O", 0.3862, 0.2647, 0.3428], ["O", 0.6318, 0.4267, 0.7138], ["O", 0.9834, 0.8087, 0.1014], ["O", 0.3036, 0.7852, 0.2437], ["O", 0.5023, 0.4815, 0.9635], ["Ti", 0.6675, 0.4857, 0.541], ["O", 0.7143, 0.2139, 0.7294], ["Ti", 0.4432, 0.1685, 0.1987], ["Sc", 0.3913, 0.5532, 0.075], ["O", 0.1912, 0.8592, 0.0529], ["Ti", 0.6236, 0.4961, 0.8644], ["O", 0.4117, 0.2849, 0.6806], ["Ti", 0.6208, 0.7864, 0.5128], ["O", 0.7459, 0.7223, 0.4177], ["O", 0.1971, 0.7145, 0.6169], ["O", 0.1551, 0.3843, 0.2945], ["Ti", 0.5692, 0.0109, 0.9472], ["O", 0.5132, 0.1195, 0.8131], ["O", 0.2879, 0.5225, 0.5017], ["Ti", 0.0444, 0.8578, 0.9373], ["O", 0.2485, 0.4285, 0.0761], ["O", 0.9747, 0.4776, 0.111], ["O", 0.6125, 0.9261, 0.8145], ["O", 0.1779, 0.8662, 0.8384], ["O", 0.0883, 0.8813, 0.3171], ["O", 0.5649, 0.1077, 0.5757], ["O", 0.161, 0.1234, 0.3749], ["Sc", 0.2568, 0.8661, 0.6807], ["O", 0.6302, 0.5086, 0.3771], ["O", 0.8817, 0.6312, 0.2609], ["Ti", 0.5059, 0.3937, 0.3299], ["O", 0.9521, 0.1922, 0.5139], ["O", 0.915, 0.3587, 0.6799], ["O", 0.7793, 0.6812, 0.0286], ["Ti", 0.8513, 0.8784, 0.6742], ["O", 0.2748, 0.2009, 0.9019], ["O", 0.0496, 0.4255, 0.5026], ["Ti", 0.3251, 0.8174, 0.9545], ["O", 0.7164, 0.1099, 0.9814]]}, "structure_after_r2scan": {"lattice_angstrom": [[11.046, 0.211, -0.29], [0.211, 11.39, 0.017], [-0.29, 0.017, 11.095]], "sites_fractional": [["Ti", 0.1503, 0.5773, 0.5926], ["Ti", 0.6399, 0.2391, 0.6427], ["Sc", 0.9077, 0.1467, 0.043], ["O", 0.7267, 0.3087, 0.5241], ["O", 0.4904, 0.3929, 0.5075], ["Ti", 0.1564, 0.9927, 0.4011], ["O", 0.8768, 0.3061, 0.9723], ["Ti", 0.1516, 0.7966, 0.1705], ["O", 0.1127, 0.3721, 0.9069], ["O", 0.7995, 0.2287, 0.1724], ["O", 0.9077, 0.0223, 0.7078], ["O", 0.7756, 0.7139, 0.6838], ["O", 0.4412, 0.7689, 0.0158], ["Ti", 0.7195, 0.5944, 0.272], ["O", 0.1212, 0.2005, 0.708], ["O", 0.2148, 0.469, 0.7193], ["O", 0.4995, 0.8278, 0.622], ["O", 0.4474, 0.5305, 0.7546], ["O", 0.9226, 0.8254, 0.571], ["Ti", 0.3705, 0.4319, 0.6347], ["O", 0.9239, 0.8134, 0.8304], ["Ti", 0.9294, 0.6667, 0.0844], ["O", 0.9852, 0.607, 0.6988], ["O", 0.1134, 0.6439, 0.186], ["O", 0.6936, 0.9086, 0.5679], ["Ti", 0.879, 0.6455, 0.8143], ["Ti", 0.4835, 0.6913, 0.7203], ["Ti", 0.0902, 0.3568, 0.7284], ["O", 0.7681, 0.5164, 0.8444], ["Sc", 0.0409, 0.5347, 0.3098], ["Ti", 0.4051, 0.8736, 0.3214], ["O", 0.4555, 0.0094, 0.2594], ["O", 0.4097, 0.5055, 0.2565], ["O", 0.2858, 0.1539, 0.1297], ["O", 0.639, 0.8896, 0.0201], ["O", 0.5749, 0.6201, 0.5848], ["Ti", 0.6182, 0.736, 0.0141], ["O", 0.0575, 0.2218, 0.1267], ["O", 0.2597, 0.5834, 0.0094], ["Ti", 0.8908, 0.6732, 0.5509], ["Ti", 0.5525, 0.9898, 0.6593], ["O", 0.3036, 0.9155, 0.4427], ["O", 0.9059, 0.4029, 0.3449], ["O", 0.5954, 0.6877, 0.8411], ["Ti", 0.8742, 0.3739, 0.1789], ["Ti", 0.1315, 0.4976, 0.0193], ["O", 0.3572, 0.7749, 0.7829], ["Ti", 0.9011, 0.3581, 0.5103], ["O", 0.3717, 0.0185, 0.6689], ["O", 0.526, 0.1426, 0.0516], ["Ti", 0.3705, 0.1448, 0.7741], ["O", 0.6124, 0.6804, 0.179], ["O", 0.5605, 0.2888, 0.2115], ["O", 0.8151, 0.5035, 0.5543], ["O", 0.6353, 0.3478, 0.9391], ["Ti", 0.1815, 0.2451, 0.0128], ["Ti", 0.6503, 0.2482, 0.0729], ["O", 0.0261, 0.6207, 0.4661], ["O", 0.534, 0.7946, 0.3835], ["O", 0.4283, 0.985, 0.9076], ["O", 0.0036, 0.6019, 0.9433], ["O", 0.0136, 0.0377, 0.9522], ["O", 0.1101, 0.9881, 0.5587], ["Ti", 0.7981, 0.344, 0.8313], ["O", 0.7438, 0.4661, 0.1605], ["Ti", 0.2014, 0.2688, 0.2603], ["Ti", 0.0141, 0.1045, 0.628], ["O", 0.37, 0.2643, 0.3139], ["O", 0.6285, 0.396, 0.7081], ["O", 0.9952, 0.8114, 0.0699], ["O", 0.3213, 0.7706, 0.2232], ["O", 0.5356, 0.5523, 0.0049], ["Ti", 0.6518, 0.4734, 0.5426], ["O", 0.7576, 0.2056, 0.7519], ["Ti", 0.4372, 0.1562, 0.1949], ["Sc", 0.4048, 0.6202, 0.1167], ["O", 0.2027, 0.8629, 0.0266], ["Ti", 0.5939, 0.5, 0.8685], ["O", 0.3662, 0.2785, 0.6799], ["Ti", 0.6303, 0.7678, 0.5177], ["O", 0.7535, 0.6899, 0.4312], ["O", 0.2032, 0.7193, 0.6063], ["O", 0.1485, 0.3925, 0.3305], ["Ti", 0.6061, 0.0237, 0.9277], ["O", 0.5388, 0.1311, 0.7865], ["O", 0.2835, 0.5152, 0.5176], ["Ti", 0.0542, 0.8937, 0.9176], ["O", 0.229, 0.3705, 0.1054], ["O", 0.994, 0.4753, 0.129], ["O", 0.669, 0.9477, 0.7877], ["O", 0.1758, 0.9115, 0.8093], ["O", 0.0973, 0.8983, 0.2824], ["O", 0.5769, 0.1097, 0.5607], ["O", 0.165, 0.1368, 0.354], ["Sc", 0.2548, 0.878, 0.648], ["O", 0.6342, 0.4876, 0.3691], ["O", 0.8765, 0.6406, 0.2414], ["Ti", 0.4869, 0.3914, 0.3305], ["O", 0.9401, 0.1952, 0.5148], ["O", 0.9234, 0.3552, 0.729], ["O", 0.7876, 0.6903, 0.9979], ["Ti", 0.8263, 0.8862, 0.6919], ["O", 0.2766, 0.1853, 0.8963], ["O", 0.053, 0.4061, 0.5638], ["Ti", 0.3352, 0.8637, 0.9213], ["O", 0.7316, 0.1127, 0.9882]]}, "run_times": ["r²SCAN and HSE06 on the channel in our DFT code, 2 runs (3 to 12 atoms): 17 to 235 s each on 16 vCPUs (AMD EPYC, Intel Xeon).", "melt and quench of the film with PET-MAD, 16 runs (142 atoms): 2,357 to 2,629 s each on 4 vCPUs (AMD EPYC).", "relaxation of the sheet on the film with PET-MAD and D3, 16 runs (178 atoms): 310 to 706 s each on 4 vCPUs (AMD EPYC, Intel Xeon).", "r²SCAN+rVV10 relaxation of the stack in our DFT code, 16 runs (178 atoms): 113 to 426 s each on 16 vCPUs (AMD EPYC, Intel Xeon).", "melt, quench and vibrations of the glass with PET-MAD, on its energy's gradient, 6 runs (106 atoms): 3,785 to 3,989 s each on 4 vCPUs (AMD EPYC).", "r²SCAN relaxation of the glass in our DFT code, 6 runs (106 atoms): 157 to 917 s each on 16 vCPUs (AMD EPYC, Intel Xeon).", "levels of the glass in our DFT code, once with HSE06 and twice with dielectric-dependent PBE0, 6 runs (106 atoms): 268 to 999 s each on 16 vCPUs (AMD EPYC, Intel Xeon)."]}